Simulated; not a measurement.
{"property": "core-level binding energies and their shifts (XPS)", "surface": "hydroxylated monoclinic HfO₂(-111), with 2.3 terminal OH and 2.3 bridging OH per nm²", "species": "S (sulfur atom), adsorbed whole. It is bonded to 1 Hf and 1 O of the surface. Within the slab 1 Hf–O bond opened.", "structure_from": "r²SCAN+rVV10 in our DFT code relaxed it, after a search with a learned potential. It's the lowest structure found in which the adsorbate stays whole, and its reactions, which may lead lower, weren't searched for. In that functional it lies at -2.26 eV from the clean slab and the free adsorbate.", "series": ["Core levels after adsorption of single atoms on hydroxylated monoclinic HfO₂(-111), with 2.3 terminal OH and 2.3 bridging OH per nm², changing the element", "Core levels after adsorption of S on hydroxylated crystalline oxides, changing the oxide", "Core levels after adsorption of S on the metals, nitrides and oxides that meet in selective deposition, changing the surface", "Core levels after adsorption of S on monoclinic HfO₂(-111), changing how the surface is ended"], "slab": "The slab was cut from the bulk crystal, with 3 trilayers, of which the lowest is held. Water was split on it, at places that were sought with the learned potential PET-MAD and ranked in r²SCAN+rVV10. Its back has the same ending, which is held too. Here its cell has 12 H, 78 O, 36 Hf and S in all, on 1.31 nm², which makes 0.76 of the added species per nm². A terminal OH can lean over to bridge two Hf at almost no change of energy, so an adsorbate can move it. On the like face of ZrO₂ every OH is bridging.", "definition": "A binding energy is the energy that takes one electron out of that atom's core shell, with the other electrons relaxed and the nuclei held, as in the main line of an X-ray photoelectron spectrum (XPS). It counts from the clean face's vacuum level, with the substrate's own lines held where they are on the clean face, as spectra are aligned in practice. A measured spectrum counts from the sample's Fermi level, and so lies several eV lower, so it's the distances between the lines here, the substrate's included, that compare with one. A shift is this line less the other, so that a positive one is a higher binding energy. Its initial-state part is the change in the depth of the shell's Kohn–Sham level without a hole, and its final-state part is the rest, which is negative where the hole is better screened. Satellites, multiplets and vibrations are left out.", "method": "Plane-wave PAW DFT in VASP 6.6.1, in r²SCAN, HSE06 and PBEsol, all on that one structure, with a cutoff of 450 eV, real-space projectors, Gaussian smearing of 0.05 eV, the Γ point, and the Coulomb kernel cut off across the vacuum. The PAW files are H, O, Hf_sv_GW and S_GW. Each energy is the difference of two self-consistent total energies, with and without the hole (ΔSCF). The hole is spherical and has no spin, and the rest of the core is frozen. The runs have no spin. The electron leaves the slab. Our own classical correction turns the thin slab, with a hole in every cell, into a thick solid with one hole. It treats the hole as a charge in a layered dielectric (after Komsa and Pasquarello, Phys. Rev. Lett. 110, 095505, 2013), whose permittivity is the slab's own answer to a field in r²SCAN. With a hole the bands' fillings are held, with few or no empty bands, so VASP's warnings of too few bands and of their order are expected. The energy is minimised until a step gains under 3 meV, or for at most 16 steps (twice, if those still gain over 30), in PBEsol from the ground state's orbitals, and then in each other functional from the last one's. That aims at the state which grows out of the ground state, though where the hole pulls an empty level down, electrons can drift into it. Charges are Bader's, from critic2, and count the hole's own. They're only a rough guide to a shift, since a hole makes its atom's basin swell, and the border between two atoms of one element moves easily. So a species' gain of Bader electrons overstates what the hole draws from the slab, most of all where its atom is bonded to the surface. A bond here is a distance within about 0.4 Å of the sum of two covalent radii.", "scale": "The calculation gives only differences, so each functional is made to match one measured line of each element, which no shift depends on: S 2p3/2 at 170.2 eV in H2S gas (as given by Jolly, 1980); Hf 4f7/2 at 14.2 eV from the Fermi level in hafnium (as given by the X-Ray Data Booklet), with HSE06 made to match r²SCAN on HfCl4 gas instead; O 1s at 539.9 eV in H2O gas (as given by Ozaki et al., 2016). ", "known_errors": "Our lab check was on OH, water and small molecules on oxides, half of them on TiO₂. r²SCAN missed 14 measured shifts between two lines of one element in one sample by 0.30 eV on average, or 11% of their mean size (HSE06 by 0.31 eV and PBEsol by 0.29 eV), and by 1.1 at most, and had the right sign in 14 of the 14 of 0.2 eV or more. It missed 4 distances between lines of unlike elements by 0.34 eV on average, or 0.16% (HSE06 by 0.26 eV and PBEsol by 0.53 eV), and by 0.5 at most. That met our own marks. It had no case like this one, with such a species on this sort of substrate, so these values' errors may be larger. A transition metal's own line in a compound is less sure: r²SCAN missed 6 measured shifts of Ti, Cr, Fe and Co between gases by 0.45 eV on average, or 18% (HSE06 by 0.30 eV). The scale of Hf is set in a metallic crystal, and carries over to other materials less well. On such scales r²SCAN's binding energies of gases were off from measurements by -0.1 to +0.1 eV for Sn, -1.2 to -0.3 eV for Ti, -1.1 to -0.3 eV for Cr, +0.3 to +0.4 eV for Fe and +0.2 to +0.9 eV for Co (at most 0.3%), and no other element was tested. A distance between such a line and another element's has that error too, and shifts between like compounds should be surer. On the molecules by which we chose the PAW files, r²SCAN's shifts differed on average from those of all-electron PySCF, whose whole core relaxes, by 0.29 eV for S (6%; 6 molecules; 0.05 eV in the final-state part alone), 0.04 eV for Hf (2%; 3 molecules; 0.25 eV in the final-state part alone) and 0.03 eV for O (2%; 8 molecules; 0.05 eV in the final-state part alone). In tests on a few insulators and semiconductors, a line moved by 0.03 eV on average and 0.16 at most with the holes twice as far apart, at the same coverage (21 holes, in PBEsol); by 0.03 eV on average and 0.10 at most with a thicker slab (9 holes, in PBEsol); by 0.01 eV on average and 0.08 at most with a finer k-mesh (15 holes, in PBEsol); by 0.03 eV on average and 0.13 at most with a cutoff of 600 eV and exact projectors (9 holes, in r²SCAN). Between our thin slabs of one compound, the distance of the substrate's own lines from each other varies by up to about 0.4 eV (0.7 in SrTiO₃). No shift of a surface species from a free molecule was checked against measurements, and such a one also has the error of the face's vacuum level. The lines are for this coverage, and include the field of the species in the other cells. In three PBEsol tests outside metals, a quarter of the coverage moved a line by 0.14 to 0.37 eV, or 14 to 27% of the species' change to the vacuum level. A line also depends on its structure: bonds 0.02 Å shorter moved one molecule's Hf 4f by 0.22 eV.", "substrate": {"about": "Its own lines are of a hole on one atom near the clean slab's middle, which is only 5 Å under its outermost atoms, moved by their initial-state shifts to the mean of that element's atoms there.", "binding_energy_eV": {"Hf 4f7/2": {"r²SCAN": 21.33, "HSE06": 21.31, "PBEsol": 20.97}, "O 1s": {"r²SCAN": 535.2, "HSE06": 535.2, "PBEsol": 535.35}}, "standard_deviation_of_those_atoms'_levels_in_r²SCAN_eV": {"Hf": 0.05, "O": 0.21}, "electronic_permittivity_in_the_slab's_middle_in_r²SCAN": 4.4, "change_of_the_vacuum_level_from_the_clean_face's_in_r²SCAN_eV": 0.21}, "lines": [{"line": "S 2p3/2", "atom": "S1", "which_is": "S, bonded to O and Hf of the surface", "atoms_like_it_with_itself": 1, "bond_lengths_ang": {"surface O": [1.73], "surface Hf": [2.59]}, "height_over_the_clean_face's_outermost_heavy_atom_ang": 0.2, "binding_energy_eV": {"r²SCAN": 167.5, "HSE06": 167.59, "PBEsol": 167.56}, "shifts": [{"from": "free H2S's S bonded to 2 H", "eV": {"r²SCAN": -2.7, "HSE06": -2.61, "PBEsol": -2.64}, "initial-state_part_in_r²SCAN_eV": -0.04, "final-state_part_in_r²SCAN_eV": -2.66}], "in_r²SCAN": {"bader_charge_without_and_with_the_hole_e": [-0.12, 0.17], "species'_gain_of_bader_electrons_with_the_hole": 0.71, "correction_for_the_hole's_images_already_included_eV": 2.39}}, {"line": "Hf 4f7/2", "atom": "Hf2", "which_is": "surface Hf bonded to 5 O, and to S of the species", "atoms_like_it_with_itself": 1, "bond_lengths_ang": {"O": [2.01, 2.08, 2.1, 2.1, 2.13], "species S": [2.59]}, "height_over_the_clean_face's_outermost_heavy_atom_ang": -1.6, "binding_energy_eV": {"r²SCAN": 21.31, "HSE06": 21.32, "PBEsol": 20.95}, "shifts": [{"from": "the substrate's own line", "eV": {"r²SCAN": -0.02, "HSE06": 0.02, "PBEsol": -0.02}, "initial-state_part_in_r²SCAN_eV": -0.1, "final-state_part_in_r²SCAN_eV": 0.08}], "in_r²SCAN": {"bader_charge_without_and_with_the_hole_e": [2.6, 2.71], "correction_for_the_hole's_images_already_included_eV": 2.28}}, {"line": "O 1s", "atom": "O3", "which_is": "surface O bonded to 2 Hf, and to S of the species", "atoms_like_it_with_itself": 1, "bond_lengths_ang": {"Hf": [2.14, 2.14], "species S": [1.73]}, "height_over_the_clean_face's_outermost_heavy_atom_ang": -0.9, "binding_energy_eV": {"r²SCAN": 536.74, "HSE06": 536.68, "PBEsol": 536.83}, "shifts": [{"from": "the substrate's own line", "eV": {"r²SCAN": 1.54, "HSE06": 1.49, "PBEsol": 1.48}, "initial-state_part_in_r²SCAN_eV": 1.38, "final-state_part_in_r²SCAN_eV": 0.16}], "in_r²SCAN": {"bader_charge_without_and_with_the_hole_e": [-1.2, -0.75], "correction_for_the_hole's_images_already_included_eV": 2.34}}], "agreement_of_the_functionals": {"shifts_whose_sign_they_agree_on": 2, "shifts_whose_sign_they_disagree_on": 0, "other_shifts_within_0.1_eV_of_zero_in_one_or_more": 1, "their_mean_span": "0.06 eV, or 4% of the shifts' mean size"}, "clean_face's_top_atoms'_binding_energies_in_r²SCAN_eV": ["O bonded to H and Hf, 0.0 Å deep: 535.96", "Hf bonded to 7 O, 1.9 Å deep: 21.28", "Hf bonded to 7 O, 2.2 Å deep: 21.59", "O bonded to H and 2 Hf, 0.6 Å deep: 536.22", "O bonded to 3 Hf, 1.3 Å deep: 534.75", "O bonded to 3 Hf, 1.2 Å deep: 535.15", "Hf bonded to 6 O, 1.9 Å deep: 21.52", "O bonded to 4 Hf, 2.8 Å deep: 535.51", "O bonded to 3 Hf, 2.0 Å deep: 534.75", "O bonded to 3 Hf, 1.7 Å deep: 535.11", "O bonded to 3 Hf, 3.2 Å deep: 535.19"], "structure": {"about": "In Å, with z along the outward normal. The atoms with lines are numbered, and the rest of the species and the slab's nearest atoms follow.", "cell_ang": [[11.87, 0.0, 0.0], [-4.945, 11.033, 0.0], [0.0, 0.0, 22.0]], "atoms": ["S1 0.00 0.00 0.00", "Hf2 1.35 -1.18 -1.87", "O3 0.03 1.30 -1.15", "O 2.31 -2.07 -3.40", "O 2.41 0.58 -2.13", "O 0.37 -3.02 -1.60", "O 3.08 -1.87 -0.88", "O -0.44 -0.87 -2.98", "Hf -1.63 0.88 -2.43", "Hf 1.48 2.48 -2.18", "O -0.61 2.85 -2.93", "H 3.55 -1.10 -0.46", "H -2.17 2.63 -0.46", "O -2.71 1.90 -0.86", "H -0.60 4.08 0.30", "Hf 4.07 -2.87 -2.49", "O -1.37 4.15 -0.26", "O 1.02 4.45 -1.55", "Hf -1.70 -2.54 -2.14", "H -1.26 -3.16 0.36", "O 1.53 2.21 -4.14", "O 1.21 -0.41 -5.33", "O -2.83 -0.73 -2.02", "O 2.82 -4.44 -1.97"]}, "run_times": ["the ground state of a slab in VASP, in PBEsol and then r²SCAN and then HSE06, with its answer to a field (127 atoms): 2,782 s on 16 vCPUs (Intel Xeon).", "a core hole of a slab in VASP, in PBEsol and then r²SCAN and then HSE06, 3 runs (127 atoms): 1,863 to 2,245 s each on 16 vCPUs (AMD EPYC, Intel Xeon)."]}